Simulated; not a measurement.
{"formula": "Ti5GaSb2", "space_group": "I4/mcm", "property": "surface energy and work function", "of": {"face": "(1 0 0)", "termination": "Ti, with Sb at 0.55 Å beneath it as cut"}, "method": {"name": "r²SCAN on a slab", "program": "dft", "known_error": "In our r²SCAN tests, work functions were 0.2 eV too low on average and up to 0.7 (37 faces of 16 crystals), and five elements' mean surface energies within 21% of measurement; compounds' are untested."}, "notes": ["The surface stress is rough: in our test on one face of a metal, it went from 0.8 to 1.9 N/m with the mesh and the thickness.", "The cut breaks 29.6 Ti–Sb (2.78 to 3.02 Å) and 22.2 Ti–Ti (3.08 to 3.32 Å) bonds per nm², for the two new faces together.", "The slab is bare and stoichiometric. A learned potential (PET-OMat) chose its cut and starting positions, from which r²SCAN relaxed it. A reconstruction may have been missed, and no other thickness was tried.", "The values leave out spin–orbit coupling."], "structure": {"cell": {"a": 10.426, "c": 5.185}, "sites": [["Ti", "4b", 0, 0.5, 0.25], ["Ti", "16k", 0.0746, 0.2165, 0], ["Ga", "4a", 0, 0, 0.25], ["Sb", "8h", 0.1638, 0.6638, 0]], "relaxed_in": "r²SCAN", "starting_structure": "a calculated one from the Materials Cloud three-dimensional crystals database, as copied in the data set Massive Atomic Diversity", "slab": {"atoms": 32, "thickness_A": 10.4, "surface_cell": {"a": 5.18, "b": 10.43, "gamma": 90.0}}}, "values": {"surface_energy_J_per_m2": 1.57, "work_function_eV": 4.21, "tensile_surface_stress_averaged_over_directions_N_per_m": 1.5, "outer_atoms_move_out_from_slab_middle_A": {"Ti": -0.35}}, "ground_state": {"method": "r²SCAN", "program": "dft", "energy_above_hull_meV_per_atom": 0, "magnetic_order": "none"}, "run_times": {"this_property": ["The learned potential PET-OMat, first guess at the structure, which DFT may not use (16 atoms): 9 s on 4 vCPUs (AMD EPYC).", "The learned potential PET-OMat, screening and relaxations of candidate slabs, 3 runs (at most 112 atoms): from 75 s (1 face) to 3.5 min (12 faces) on 16 vCPUs (AMD EPYC), summing to 6.0 min.", "r²SCAN relaxation in a fixed cell, 2 runs (32 atoms, cell with vacuum): 89 s (28 k-points, 4 steps) and 2.4 min (49 k-points, 5 steps) on 4 vCPUs.", "r²SCAN relaxation in a fixed cell (48 atoms, 25 k-points, cell with vacuum, 6 steps): 41 s on 16 vCPUs (AMD EPYC 9R45).", "r²SCAN single point, 5 runs: from 1.8 min (32 atoms, 121 k-points, cell with vacuum) to 13 min (16 atoms, 1,089 k-points) on 4 vCPUs, summing to 29 min.", "r²SCAN single point (48 atoms, 49 k-points, cell with vacuum): 5 s on one H100 GPU.", "Together these used 4.0 vCPU-hours and 5 s of an H100.", "These runs were for 3 cuts of its faces together."]}}